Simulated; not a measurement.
{"formula": "HgH2F5", "space_group": "P1", "property": "relaxed structure and formation energy", "method": {"name": "r²SCAN+rVV10", "program": "dft", "known_error": "On molecular and organic crystals with hydrogen in our tests, none with a Hubbard U, it put 14 formation energies 0.1 eV per atom below their measured enthalpies, and made volumes 5% too small, on average. Its competing phases and elements may have used any of our builds. Put on one zero, their energies agreed within 0.13 meV per atom in nine of ten, but about one magnetic run in fifty ended in another state."}, "notes": ["The values with spin–orbit coupling rest on a further run, with no atom moved and the spins started along c. All the others leave it out.", "The hull is built from a list of measured and predicted phases of these elements, in the same method. Most of those were relaxed by a learned potential and then loosely by DFT, which in a few left the potential's cell as it was.", "The formation energy leaves out zero-point energy, which matters with so much hydrogen.", "A label such as H1 counts that element's sites, in the structure's order.", "The formation energy is relative to solid Hg, H₂ molecules and F₂ molecules.", "Our list of phases has no other structure of this formula, so none was compared.", "Its gap is called direct or indirect in the zone of the magnetic cell, which is twice as large as the crystal's primitive cell and folds its bands.", "r²SCAN+rVV10 can choose the wrong magnetic order, or give one to a crystal that really has none."], "caution": "Some of these results are doubtful; see the notes after them.", "values": {"formation_energy_eV_per_atom": -1.416, "energy_above_hull_meV_per_atom": 81, "cohesive_energy_eV_per_atom": 2.65, "band_gap_eV": 0.96, "gap_is_direct": false, "least_direct_gap_eV": 1.01, "density_g_per_cm3": 5.29, "volume_Å3_per_atom": 11.67, "magnetic_order": "antiferromagnetic", "kind_of_order_is_decided_in_this_method": false, "net_moment_μB_per_formula_unit": 0.0, "formation_energy_with_spin_orbit_eV_per_atom": -1.421, "band_gap_with_spin_orbit_eV": 0.9, "dimensions_of_bonding": 1, "is_polar": true, "nearest_neighbours_Å": {"H–F": 1.01, "Hg–F": 2.0}, "neighbours": {"Hg": "6 F (4 at 2.00 to 2.16 and 2 at 2.49 to 2.50 Å)", "H1": "2 F at 1.09 and 1.19 Å (179° apart)", "H2": "2 F at 1.01 and 1.31 Å (176° apart)", "F1 and F4": "1 H at 1.19 to 1.31 Å and 1 Hg at 2.03 to 2.11 Å", "F2": "1 Hg at 2.00 Å", "F3": "1 H at 1.01 Å and 2 Hg at 2.49 and 2.50 Å (Hg–F–Hg 159°)", "F5": "1 H at 1.09 Å and 1 Hg at 2.16 Å"}, "lowest_mixture_of_other_formulas": [{"formula": "HF", "space_group": "Cmc2_1", "share_of_atoms": 0.5, "formation_energy_eV_per_atom": -1.678, "structure_is_from": "our own calculations"}, {"formula": "HgF4", "space_group": "P2_1/c", "share_of_atoms": 0.312, "formation_energy_eV_per_atom": -1.107, "structure_is_from": "our own calculations"}, {"formula": "HgF2", "space_group": "Pnma", "share_of_atoms": 0.188, "formation_energy_eV_per_atom": -1.662, "structure_is_from": "the Materials Project"}], "energy_above_that_mixture_meV_per_atom": 81}, "structure": {"cell": {"a": 4.906, "b": 5.049, "c": 5.038, "alpha": 70.43, "beta": 60.39, "gamma": 60.02}, "sites": [["Hg", "1a", 0, 0, 0], ["H", "1a", -0.003, 0.5063, 0.5009], ["H", "1a", 0.6061, 0.6741, 0.1182], ["F", "1a", 0.1106, 0.2327, 0.5512], ["F", "1a", 0.2893, 0.5958, 0.8305], ["F", "1a", 0.5233, 0.9036, 0.0519], ["F", "1a", 0.6977, 0.3819, 0.2241], ["F", "1a", 0.8908, 0.7573, 0.4589]], "relaxed_in": "r²SCAN+rVV10", "before_relaxation": {"source": "a calculated one from the Alexandria database", "space_group": "P1", "cell": {"a": 5.129, "b": 5.176, "c": 5.304, "alpha": 69.17, "beta": 62.4, "gamma": 61.72}, "sites": [["Hg", "1a", 0, 0, 0], ["H", "1a", 0.0033, 0.4994, 0.4988], ["H", "1a", 0.6191, 0.6651, 0.0918], ["F", "1a", 0.1019, 0.2392, 0.5582], ["F", "1a", 0.2676, 0.6114, 0.8453], ["F", "1a", 0.5354, 0.8923, 0.0355], ["F", "1a", 0.7153, 0.3731, 0.1958], ["F", "1a", 0.9052, 0.7514, 0.4454]]}}, "notes_on_the_results": {"notes": ["DFT reaches this structure both by itself and after a learned potential has taken the relaxation's first steps. No distortion of lower symmetry was looked for, except any that an order of spins or orbitals brings, so the crystal may be unstable against one.", "Through its 6 F, Hg shares corners with 2 Hg (Hg–F–Hg 159°).", "The strongest bonds, judged by their lengths, form chains, and the shortest contact between those is Hg–F at 2.49 Å.", "The HgF₂ in the mixture lies 8 meV per atom below a measured form, which is in space group Fm-3m (COD 1010580).", "The magnetic order is undecided, since the lowest states are too close to rank with confidence.", "The gap depends on the order: in r²SCAN+rVV10 and on the same k-points, another state, with a net moment of 1.0 μB per formula unit, has a gap that is 0.16 eV narrower.", "At its size, the gap in r²SCAN+rVV10 is typically 20 to 40% too narrow, by our tests, and can be under half the real one."]}, "run_times": {"relaxation_and_ground_state": ["The learned potential PET-MAD, first guess at the structure, which DFT may not use (8 atoms): 11 s on 4 vCPUs (Intel Xeon).", "r²SCAN+rVV10 single point, 2 runs (8 atoms): 17 s (6×6×6 k-mesh, light settings) and 22 s (96 k-points, spin-polarised) on 4 vCPUs (Intel Xeon).", "r²SCAN+rVV10 single point, 21 runs (spin-polarised): from 4 s (8 atoms, 6×6×6 k-mesh, light settings) to 25 s (32 atoms, 72 k-points, light settings) on 16 vCPUs, summing to 3.9 min.", "r²SCAN+rVV10 relaxation, 10 runs (spin-polarised): from 5 s (8 atoms, 5×5×5 k-mesh, 2 steps) to 1.7 min (16 atoms, 90 k-points, 16 steps) on 16 vCPUs, summing to 5.7 min.", "r²SCAN+rVV10 single point with band energies, 3 runs (16 atoms, spin-polarised): from 10 s (75 k-points, bands at 14 k-points) to 54 s (224 k-points, bands at 395 k-points) on 16 vCPUs (Intel Xeon), summing to 99 s.", "r²SCAN+rVV10+SOC single point with band energies (16 atoms, 75 k-points, bands at 14 k-points): 36 s on 16 vCPUs (Intel Xeon).", "Together these used 3.2 vCPU-hours."]}}